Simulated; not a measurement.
{"formula": "TlH3F4", "space_group": "R-3c", "property": "refractive index and optical absorption", "method": {"name": "r²SCAN with spin–orbit coupling, by independent particles, with the shift that would give HSE06's gap without the coupling, and without excitons, local fields or phonons", "program": "dft", "known_error": "In our tests it missed 15 measured gaps of compounds of Tl, Pb or Bi by 0.4 eV on average, mostly too low, and eight refractive indices were 4% too high."}, "notes": ["Each transition is smeared by 0.1 eV, which limits how well an onset is placed.", "In our tests on five halides of Tl or Pb, HSE06's gap with the coupling was 0.4 to 1.0 eV narrower than the measured one.", "The remaining notes are on the crystal's structure and ground state.", "Without spin–orbit coupling, the gap in r²SCAN of a halide of Tl or Pb is typically about 10% too narrow.", "With spin–orbit coupling a gap in r²SCAN is usually too narrow, so it needn't be nearer the real one than the gap without."], "structure": {"cell": {"a": 7.731, "c": 12.02}, "sites": [["Tl", "6b", 0, 0, 0], ["H", "18e", 0.1842, 0, 0.25], ["F", "6a", 0, 0, 0.25], ["F", "18e", 0.311, 0, 0.25]], "relaxed_in": "r²SCAN", "starting_structure": "a calculated one, made by putting other elements into a structure from the Materials Project or the Crystallography Open Database and relaxing it with the learned potential PET-OMat"}, "values": {"refractive_index_at_long_wavelengths": 1.54, "electronic_permittivity": 2.38, "refractive_index_at_589_nm": 1.56, "refractive_index_at_589_nm_by_polarisation": {"across c": 1.57, "along c": 1.55}, "birefringence_at_long_wavelengths": 0.019, "birefringence_at_589_nm": 0.017, "abbe_number": 40, "onset_of_direct_absorption_at_1_per_μm_eV": 6.38, "onset_above_band_gap_eV": 0.41, "onset_of_direct_absorption_at_10_per_μm_eV": 6.43, "direct_absorption_at_589_nm_per_μm": 0, "efficiency_of_an_ideal_solar_cell_0.5_μm_thick_by_direct_absorption_percent": 0.0}, "ground_state": {"method": "r²SCAN", "program": "dft", "energy_above_hull_meV_per_atom": 0, "magnetic_order": "none"}, "notes_on_the_results": {"notes": ["Every transition is moved up by 0.75 eV, which without the coupling would make the least direct gap 6.77 eV, as in HSE06. The coupling narrows r²SCAN's least direct gap by 0.39 eV, to 5.63 eV, which the shift makes 6.38 eV. It narrows r²SCAN's band gap by 0.29 eV, and the same change turns the 6.26 eV in HSE06 into 5.97 eV.", "Up to 13 eV, the mean ε₂, smoothed by 0.1 eV, has peaks of 3.7 at 6.8 eV, 2.6 at 8.2 eV, 2.6 at 8.9 eV and 1.5 at 10.3 eV.", "Without the coupling, by the same functional and shift, absorption would reach 1 per μm at 6.77 eV, which is 0.51 eV above its band gap of 6.26 eV; the index at 589 nm would be 1.55; the Abbe number would be 43.4; a film's efficiency would be 0.0%."]}, "run_times": {"this_property": ["r²SCAN single point, 2 runs (16 atoms): 5 s (50 k-points) and 9 s (243 k-points) on 4 vCPUs (Intel Xeon).", "HSE06 single point with band energies (16 atoms, 32 k-points, bands at 1 k-point): 12 s on 16 vCPUs (AMD EPYC).", "r²SCAN+SOC single point with band energies (16 atoms, 50 k-points, with a search for the band edges over many further k-points): 7 s on 16 vCPUs (AMD EPYC).", "r²SCAN+SOC single point with independent-particle optics (16 atoms, 108 k-points, 6,912-point k-mesh for the optics, 186 bands): 5.7 min on 16 vCPUs (AMD EPYC).", "r²SCAN single point with independent-particle optics (16 atoms, 108 k-points, 6,912-point k-mesh for the optics, 93 bands): 47 s on 16 vCPUs (Intel Xeon).", "r²SCAN single point with independent-particle optics (16 atoms, 108 k-points, 93 bands, k·p interpolation between the k-points): 29 s on 4 vCPUs (Intel Xeon).", "Together these used 1.9 vCPU-hours."]}}